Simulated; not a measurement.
{"material": "amorphous Ge₄₀Ga₂₆Se₃₄", "nominal_atomic_percent": {"Ga": 26.0, "Ge": 40.0, "Se": 34.0}, "how_its_cells_were_made": "A learned potential (a NEP) cooled 6 melts of about 100 atoms (starting temperature 1200 K) at 0.7 K/ps, under 0.3 GPa, and another, PET-MAD, annealed them. VASP, in r²SCAN+rVV10 without spin, then relaxed each glass's atoms and volume at 0 K. The melts were cooled under a load, which was chosen to bring six trial glasses near their measured densities. So fast a quench leaves more disorder than a real glass has, and the composition may really crystallise or unmix.", "cell": "Number 1 of 6. One cell's values scatter about the glass's.", "atoms_in_the_cell": {"Ga": 26, "Ge": 40, "Se": 34}, "structure": {"method": "A learned potential's quench, last relaxed in r²SCAN+rVV10 by our DFT code.", "cubic_cell_side_angstrom": 13.452, "positions_angstrom": {"Ga": [[7.23, 11.32, 3.52], [13.18, 1.81, 0.92], [2.24, 11.44, 2.48], [11.23, 6.59, 2.62], [1.97, 13.12, 6.23], [8.57, 4.64, 4.89], [4.0, 8.23, 9.69], [9.6, 8.12, 5.24], [12.99, 11.64, 12.76], [8.65, 2.52, 8.28], [1.7, 6.61, 3.66], [9.67, 8.4, 8.46], [11.46, 1.8, 10.6], [12.05, 8.95, 5.12], [4.81, 5.52, 5.95], [8.31, 12.9, 9.55], [12.16, 8.0, 11.26], [2.84, 13.07, 13.11], [5.59, 3.24, 2.71], [5.93, 1.66, 11.49], [13.02, 10.61, 8.33], [6.87, 7.35, 3.19], [3.46, 12.75, 9.31], [1.34, 2.78, 8.82], [1.69, 4.33, 4.49], [10.04, 11.96, 6.26]], "Ge": [[1.25, 0.35, 9.5], [13.44, 12.29, 3.35], [3.12, 7.67, 1.98], [6.25, 9.69, 7.14], [4.98, 3.91, 11.78], [5.72, 11.1, 11.68], [10.3, 6.73, 12.24], [6.31, 7.46, 12.96], [11.1, 3.07, 0.49], [4.21, 9.32, 5.58], [8.92, 4.94, 11.24], [11.54, 5.46, 0.52], [4.52, 13.2, 11.44], [11.65, 3.11, 3.86], [7.92, 10.79, 12.95], [8.64, 8.33, 13.37], [7.96, 0.65, 1.52], [3.83, 9.67, 3.2], [9.67, 2.34, 2.38], [5.89, 6.66, 9.2], [2.55, 8.76, 13.26], [5.24, 6.53, 1.49], [5.73, 0.81, 2.63], [6.58, 5.7, 11.35], [3.12, 4.28, 9.98], [6.91, 10.81, 9.46], [4.61, 8.93, 11.96], [0.51, 0.84, 4.6], [2.98, 10.36, 8.86], [8.01, 1.19, 12.62], [13.15, 0.21, 11.34], [0.54, 2.73, 3.04], [9.75, 2.76, 12.0], [7.05, 6.42, 5.46], [9.8, 0.61, 4.86], [7.46, 7.57, 7.54], [1.67, 11.0, 0.17], [0.92, 7.26, 12.09], [2.37, 10.68, 6.47], [11.79, 4.83, 8.01]], "Se": [[3.08, 7.2, 6.0], [13.34, 12.92, 7.67], [8.84, 11.89, 1.78], [3.88, 0.59, 7.29], [11.82, 7.34, 8.8], [10.57, 10.73, 8.34], [7.97, 4.19, 2.5], [10.26, 0.75, 8.66], [0.46, 9.12, 6.66], [4.13, 3.6, 4.66], [6.05, 13.04, 4.62], [8.24, 8.97, 10.42], [6.04, 9.7, 2.22], [11.46, 11.15, 4.24], [11.33, 10.11, 12.03], [4.35, 4.28, 0.81], [8.27, 2.42, 5.86], [9.23, 12.66, 11.86], [12.2, 13.06, 1.39], [0.5, 5.43, 0.17], [6.73, 1.38, 9.15], [0.94, 10.13, 10.19], [8.15, 10.31, 5.55], [11.9, 1.68, 5.8], [9.19, 4.79, 8.81], [4.98, 4.54, 8.29], [9.21, 8.09, 2.56], [13.15, 8.06, 3.09], [2.11, 6.56, 9.95], [12.79, 3.82, 10.06], [3.38, 0.28, 2.04], [1.33, 1.6, 12.59], [1.04, 4.27, 6.86], [10.97, 5.3, 4.76]]}}, "density": {"method": "The volume that VASP's r²SCAN+rVV10 gave after the learned potential's quench.", "known_error": "It was about 4% under the measured density in 32 chalcogenide glasses and films.", "g_per_cm3": 5.05}, "thermal_conductivity": {"method": "Calculated by the harmonic theory of Allen and Feldman, in r²SCAN+rVV10 without spin, by our plane-wave PAW DFT code. That relaxed the cell's atoms again at its volume, to 0.003 eV/Å, and found its force constants by perturbation theory, at 420 eV and Γ. They were interpolated to 4×4×4 wavevectors. The long-ranged forces of the Born charges are left out in this cell, where the filled and empty levels at that k-point, which may be a defect's, lie within 0.5 eV, and the levels there are smeared by 0.05 eV. A mode's diffusivity sums its couplings to the others by the heat flux, and we gave that sum's delta function a Gaussian's standard deviation of 0.51 meV, which is four spacings of the lower half of the modes. The modes have Bose–Einstein statistics, and the structure is frozen at every temperature. Anharmonicity, the long free paths of sound waves, any electrons' heat and a film's interfaces are left out.", "known_error": "It usually reads low, and it failed its check on changes. For about 35 chalcogenide glasses and films at room temperature, it gave a median of about 0.75 of the measured value, and 0.6 to 1.15 for eight in ten. Most bulk selenides read about 0.7, as did Ge₂Sb₂Te₅, the best-measured film, while one laboratory's films and two Te-rich glasses mostly read high. It followed the changes among bulk Ge–Ga–Se glasses, but among like tellurides it did worse than assuming none. Other temperatures are unchecked, and many such glasses soften or crystallise below 600 K.", "at_300_k_w_per_m_k": 0.279, "along_x_y_and_z_at_300_k_w_per_m_k": [0.288, 0.291, 0.259], "by_temperature_w_per_m_k": {"100 K": 0.236, "150 K": 0.26, "200 K": 0.271, "250 K": 0.276, "300 K": 0.279, "400 K": 0.282, "500 K": 0.284, "600 K": 0.285}}, "run_times": ["r²SCAN+rVV10 relaxation, perturbation theory and Allen–Feldman sums in our DFT code (100 atoms): 2,712 s on 16 vCPUs (AMD EPYC)."]}